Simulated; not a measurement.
{"formula": "VMnGa2", "space_group": "P4/mmm", "property": "magnetocrystalline anisotropy and orbital moments", "method": {"name": "r²SCAN with spin–orbit coupling, in the projected form, by second variation, summed by tetrahedra", "program": "dft", "known_error": "On 20 ferromagnetic metals in our tests, given their measured structures and orders, it had the measured easy direction for 16 and the anisotropy constant within a factor of two for 10, but another order can reverse its sign. r²SCAN has no unique form for spins that can tilt. On 60 random magnets with small cells, in the DFT code but with smearing, older PAW data and coarser k-meshes, the spin–orbit part in its multicollinear form, which we trust less, differed from the projected form's by a median of 21%, and had the other sign for 6. In the projected form, second variation came within 10% of self-consistent runs for 56 of the 58 of those that had both."}, "notes": ["The anisotropy is for 0 K, and includes the dipolar energy. We haven't tested the orbital moments against measurements.", "The remaining notes are on the crystal's structure and ground state.", "r²SCAN can give a metal moments that are too large, or that the real one lacks, and can choose the wrong order."], "values": {"anisotropy_constant_MJ_per_m3": -0.17, "anisotropy_energy_meV_per_magnetic_atom": -0.059, "easy_plane_at_right_angles_to": "c", "direction_is_clear_of_the_k_point_error": true, "orbital_moments_μB": {"spins along c": {"Mn": 0.016}, "spins along a": {"Mn": 0.012}}}, "structure": {"cell": {"a": 2.678, "c": 7.718}, "sites": [["V", "1a", 0, 0, 0], ["Mn", "1b", 0, 0, 0.5], ["Ga", "2h", 0.5, 0.5, 0.2511]], "relaxed_in": "r²SCAN", "starting_structure": "a calculated one from the Alexandria database"}, "ground_state": {"method": "r²SCAN", "program": "dft", "energy_above_hull_meV_per_atom": 54, "magnetic_order": "antiferromagnetic"}, "notes_on_the_results": {"notes": ["In the calculated order, spins are parallel out to 7.58 Å, and opposed in all of the Mn–Mn pairs at 7.72 Å and in none at 8.04 Å. The real crystal's pattern can be another.", "Spin–orbit coupling is added to the collinear state by second variation. In r²SCAN the spin moments within atomic spheres are Mn ±3.37, Ga ±0.06 μB.", "The spins lie in the plane at right angles to c. Along c they cost 0.059 meV per magnetic atom more, so K = −0.171 MJ/m³, to within about 0.009 from the k-points and how they are summed.", "In meV per magnetic atom, the energy along a less that along c is made of +0.152 from spin–orbit coupling in second variation with smearing, +0.000 from removing the smearing and −0.211 from the dipolar fields between the atoms (without a sample's shape). Half the change in each element's spin–orbit energy is V −0.008, Mn +0.148, Ga +0.010. That splits what two elements cause together equally between them, and would add up to the first part if second order were exact.", "Orbital moments are means over a site's atoms, projected on orthogonalised (Löwdin) atomic orbitals, in second variation, and positive where parallel to the atom's spin.", "The dipolar part is summed over the spin density of the run without spin–orbit coupling. It leaves out each atom's field on itself, taking an atom to be all the points that lie nearest to it. With touching spheres as the atoms, it would be −0.209 meV per magnetic atom, in place of −0.211.", "In its projected form, r²SCAN sees the spin density only along the direction that is being tested, so a tilt of the spins away from that direction has no exchange field.", "The finest k-mesh has 3,200 points. The directions' energies are summed on it by tetrahedra, which have no smearing but converge more slowly with the k-mesh. The density, the spin and orbital moments and the elements' shares have a Gaussian smearing of 0.1 eV. The PAW data and the cutoff, of 528 eV, are the defaults of the DFT code."]}, "run_times": {"this_property": ["r²SCAN single point (8 atoms, 400 k-points, spin-polarised): 36 s on 4 vCPUs (Intel Xeon).", "NumPy and SciPy, dipolar sum over the spin density: 6 s on 4 vCPUs (Intel Xeon).", "r²SCAN single point with force-theorem magnetic anisotropy, continued from the converged state (8 atoms, 400 k-points, 3,200-point k-mesh for the non-self-consistent bands, spin-polarised): 4.8 min on 4 vCPUs (Intel Xeon).", "Together these used 22 vCPU-minutes."]}}